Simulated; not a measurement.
{"formula": "Pt5Ag2Zn", "space_group": "I4/mmm", "property": "Bader charges", "method": {"name": "r²SCAN, with Bader's analysis of the density", "program": "our DFT code", "known_error": "In our tests on over 100 crystals, our DFT code's and VASP's mean charges of an element differed by 0.01 e in the median, and by about 0.3 e at most, in perchlorates, where our DFT code's match a calculation with all the electrons."}, "notes": ["Sites are numbered by element in the order of the structure's list, and are given only where an element's atoms differ by 0.05 e or more.", "A Bader charge is not an oxidation state: in a salt it's usually smaller, and in an alloy it also counts how the atoms share the space.", "Our own script averages the atoms' charges, and gives any maximum of the density on a bond between two like atoms of a non-metal or metalloid to those atoms.", "Electrons between the atoms, as in an electride, count as an atom's unless the density has a maximum there.", "The values leave out spin–orbit coupling."], "structure": {"cell": {"a": 3.963, "c": 15.758}, "sites": [["Pt", "2a", 0, 0, 0], ["Pt", "8g", 0, 0.5, 0.1175], ["Ag", "4e", 0, 0, 0.2498], ["Zn", "2b", 0, 0, 0.5]], "relaxed_in": "r²SCAN", "starting_structure": "a calculated one from the Alexandria database"}, "values": {"mean_charges_e": {"Pt": -0.25, "Ag": 0.23, "Zn": 0.81}, "charges_of_unlike_sites_e": {"Pt1": -0.15, "Pt2": -0.28}, "mean_basin_volumes_Å3": {"Pt": 16.9, "Ag": 14.8, "Zn": 9.6}}, "ground_state": {"method": "r²SCAN", "program": "our DFT code", "energy_above_hull_meV_per_atom": 42, "magnetic_order": "none"}, "run_times": {"this_property": ["Our DFT code, r²SCAN single point with Bader charges (8 atoms, 800 k-points): 24 s on 4 vCPUs (AMD EPYC)."]}}